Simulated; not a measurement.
{"film": "amorphous Ga–Zn oxide (Ga:Zn = 5:1)", "defect": "an oxygen vacancy", "method": "Plane-wave PAW DFT in VASP 6.6.1, with the potentials In_d, Ga_d_GW, Zn, O and H, at 450 eV, in a periodic amorphous cell of about 72 metal atoms, made self-consistent at the one k-point (¼, ¼, ¼). Each run begins with a rough one in PBEsol, which in a charged cell gives a BRMIX warning, as it starts from neutral atoms. Every run is a single point at a structure that r²SCAN relaxed in our DFT code, in a cell that a learned potential had quenched. A defect's structure is a minimum from a search about one site. It needn't be the lowest there, nor its charge the stable one. The cell has one defect for about 100 O, and a uniform background cancels any charge. Its O are matched to the perfect film's by the least movement, which also names any vacant site, and a distance from the defect is from the nearest of that site and its H. r²SCAN and LAK are meta-GGAs, and HSE06 is a screened hybrid. A quadrupole coupling, as NMR sees it, is C_Q = eQV_zz/h, where V_zz is the largest principal value in size of the electric field gradient at the nucleus, with the atoms at rest and no spin. η is that tensor's asymmetry, from 0 to 1, and near 1 the sign of C_Q means little. Q is 2.85783 for ²H, −25.58 for ¹⁷O, 772 for ¹¹⁵In, 107 for ⁷¹Ga and 122 for ⁶⁷Zn, in mb (Pyykkö, Mol. Phys. 116, 1328, 2018), the last good to 8%. The cores are frozen, so their polarisation is left out. The atoms described are any H, any hydroxyl's O, the nearest metal to any H on metal and, where electrons are trapped, the nearby metal or pair of metals whose spheres gain most s electrons in r²SCAN. Beside an H, those must also match the metals that hold the electrons in our DFT code. If that leaves no O or no metal, the most changed one is added, which is that within 4 Å whose 1s level the defect moves most, up or down. In, Ga and Zn count as bonded to O within 2.65, 2.35 and 2.5 Å, and to H within 2.45, 2.2 and 2.25, and H to O within 1.3.", "film's_making": "The film is modelled by 8 cubic, periodic and stoichiometric cells of 174 atoms, with no surface and no hydrogen of their own. A learned potential cooled each from a melt, at 10 K/ps from 1,900 to 700 K, at no pressure. r²SCAN relaxed the cells to zero pressure, though a cube keeps a shear stress of about 1 GPa, and aged them: it put a vacancy (neutral, and +2) or a proton at each O, or a hydride beside each metal atom, relaxed, undid that and relaxed again, and kept any form that was over 0.04 eV lower with no O–O or metal–metal bond. A wider search can still find lower ones. A sputtered or ALD film isn't made so, and its structure may differ.", "known_errors": "Against PySCF's r²SCAN with all electrons in 11 small molecules, the gradients at In, Ga and Zn were on average 10 to 12% too small with the usual potentials, and 2 to 4% with semicore ones, which free the next s and p shells. With either they were about 4% too small at O, and 3% too large at H. In four cells of amorphous InGaZnO₄, semicore potentials raised In's by 10%, Ga's by 9% and Zn's by 4%. No value here is corrected for that. In five defects' cells with the usual potentials, a cutoff of 600 eV or four k-points moved an element's in r²SCAN by under 1% on average. No larger cell was tried, and no second code has repeated a film.", "lab_check": "Against seven measured couplings of Zn, Ga and O in crystalline oxides and hydroxides, r²SCAN's median miss was 20%, which misses our bar of 15%, LAK's 20% and HSE06's 18%. r²SCAN's were 20 to 26% too small at three Ga, 43% at the one Zn, and up to 17% too large at three O. With semicore potentials, which we tried afterwards, its median miss was 18%. We found none at In or H, or in a film.", "series": "Quadrupole couplings: oxygen vacancies in amorphous Ga–Zn oxide (Ga:Zn = 5:1)", "cell": {"name": "cell 7, site 72", "atoms_with_no_defect": "Ga60 Zn12 O102", "side_Å": 12.86, "film's_density_g/cm³": 5.2}, "charge": "+2", "metals_about_the_vacant_site_in_the_perfect_film": "Ga3", "atoms_within_4_Å_of_the_defect_or_described_below,_by_their_numbers_in_this_cell,_xyz_in_Å": "the vacant site: 0.00 0.00 0.00; Ga 14: 1.62 -0.38 -0.20; O 149: 0.24 -1.96 -0.26; O 167: -1.30 1.48 0.34; Ga 39: -0.98 -1.92 1.11; O 163: 1.90 1.45 -0.50; Ga 28: -1.72 1.51 -1.45; O 74: 2.19 -0.64 1.53; O 161: -2.51 -1.06 0.72; O 127: -0.49 -0.97 2.62; Ga 0: -0.47 2.16 1.86; O 138: 1.12 1.57 2.46; O 171: 2.60 -1.25 -1.41; O 84: -2.37 -0.03 -2.17; Ga 23: -2.83 0.66 1.37; O 99: -0.30 2.17 -2.37; O 140: 0.52 -0.76 -3.21; Ga 37: 1.16 -0.19 3.15; Ga 17: 1.13 2.82 -1.48; O 153: -1.93 1.34 2.88; Zn 62: -1.36 -1.19 -3.33; Ga 53: -0.12 -3.71 -1.03; Ga 41: 1.67 -2.23 -2.71", "about_this_form": ["A wider search in r²SCAN has since found a lower form at this site and charge."], "nuclei": [{"nucleus": "¹⁷O of atom 149", "is": "the most changed O within 4 Å", "neighbours_(and_how_many_O_each_metal_has)": "Ga at 1.84 Å (4 O), Ga at 1.95 Å (4 O), Ga at 2.09 Å (4 O)", "from_the_defect_Å": 1.99, "in_the_perfect_film": "Ga at 1.80 Å (4 O), Ga at 1.87 Å (5 O), Ga at 2.12 Å (6 O)", "moved_from_there_Å": 0.67, "in_the_perfect_film_in_r²SCAN": {"C_Q_MHz": 4.75, "η": 0.71}, "C_Q_MHz": {"r²SCAN": 6.47, "LAK": 6.03, "HSE06": 6.71}, "η": {"r²SCAN": 0.58, "LAK": 0.64, "HSE06": 0.55}}, {"nucleus": "⁷¹Ga of atom 14", "is": "the most changed metal within 4 Å", "neighbours": "O at 1.78, 1.84, 1.88 and 2.09 Å; nearest metal Ga at 3.11 Å", "from_the_defect_Å": 1.68, "in_the_perfect_film": "O at 1.81, 1.83, 1.84 and 1.86 Å; nearest metal Ga at 3.14 Å", "moved_from_there_Å": 0.51, "in_the_perfect_film_in_r²SCAN": {"C_Q_MHz": 8.9, "η": 0.88}, "C_Q_MHz": {"r²SCAN": 32.5, "LAK": 32.7, "HSE06": 33.5}, "η": {"r²SCAN": 0.55, "LAK": 0.55, "HSE06": 0.55}}], "other_atoms_within_4_Å": {"columns": "the atom (and its neighbours), its distance from the defect in Å, C_Q in MHz in the perfect film in r²SCAN, the same here in r²SCAN, LAK and HSE06, and η here in r²SCAN", "rows": ["O 167 (Ga3) 2.00 4.42 -4.87 -4.55 -5.09 0.90", "Ga 39 (4 O, was 5 O) 2.43 -17.9 21.5 21.5 22.0 0.40", "O 163 (Ga2Zn) 2.44 5.01 6.36 6.05 6.50 0.74", "Ga 28 (4 O) 2.71 15.1 18.7 18.7 19.3 0.44", "O 74 (Ga3) 2.75 5.24 6.15 5.80 6.31 0.48", "O 161 (Ga3) 2.81 6.17 5.24 4.94 5.39 0.53", "O 127 (Ga4) 2.84 -1.82 2.49 2.38 2.57 0.79", "Ga 0 (4 O) 2.89 24.7 27.9 28.0 28.9 0.45", "O 138 (Ga2Zn) 3.13 6.32 6.30 5.98 6.43 0.73", "O 171 (Ga3) 3.21 4.81 4.98 4.61 5.18 0.49", "O 84 (Ga2Zn) 3.21 6.51 5.95 5.59 6.13 0.15", "Ga 23 (5 O) 3.22 13.9 15.4 15.4 15.9 0.85", "O 99 (Ga2Zn) 3.23 5.74 5.29 4.90 5.48 0.41", "O 140 (Ga2Zn) 3.34 4.74 4.68 4.39 4.82 0.65", "Ga 37 (5 O) 3.36 18.8 21.5 21.6 22.2 0.72", "Ga 17 (4 O) 3.38 -10.8 13.7 13.7 14.2 0.34", "O 153 (Ga3Zn) 3.72 2.83 2.72 2.56 2.83 0.47", "Zn 62 (4 O) 3.79 15.6 17.8 18.1 18.0 0.65", "Ga 53 (4 O) 3.85 30.1 25.5 25.4 26.4 0.45", "Ga 41 (5 O, was 6 O) 3.89 -15.2 -19.8 -20.0 -20.5 0.55"]}, "run_times": ["r²SCAN ground state, with core levels and field gradients, in VASP, 2 runs (173 to 174 atoms): 551 to 826 s each on 16 vCPUs (AMD EPYC).", "LAK ground state, with core levels and field gradients, in VASP (173 atoms): 653 s on 16 vCPUs (AMD EPYC).", "HSE06 ground state, with core levels and field gradients, in VASP (173 atoms): 4,584 s on 16 vCPUs (AMD EPYC)."]}